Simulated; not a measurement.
{"formula": "Cs2LiF3", "space_group": "C2/m", "property": "band gap", "method": {"name": "HSE06, without phonons or spin–orbit coupling, but for the values that name the coupling", "program": "dft"}, "notes": ["Coordinates of k are in the reciprocal axes of the conventional cell."], "values": {"band_gap_eV": 8.02, "gap_type": "indirect", "valence_top_at": "zone-boundary point k = (1, 0, 0)", "conduction_bottom_at": "Γ", "least_direct_gap_eV": 8.09, "least_direct_gap_at": "Γ", "band_gap_with_spin_orbit_eV": 8.01}, "structure": {"cell": {"a": 11.923, "b": 6.101, "c": 8.421, "beta": 126.09}, "sites": [["Cs", "4i", 0.0778, 0, 0.345], ["Cs", "4i", 0.3136, 0, 0.189], ["Li", "4i", 0.3884, 0, 0.8288], ["F", "4g", 0, 0.2731, 0], ["F", "4i", 0.2126, 0, 0.7744], ["F", "4i", 0.3851, 0, 0.6033]], "relaxed_in": "r²SCAN", "starting_structure": "a calculated one from the Alexandria database"}, "ground_state": {"method": "r²SCAN", "program": "dft", "energy_above_hull_meV_per_atom": 10, "band_gap_eV": 6.88, "magnetic_order": "none"}, "notes_on_the_results": {"notes": ["The gap with spin–orbit coupling is HSE06's, less the 0.01 eV that the coupling takes from the gap in r²SCAN on this structure."], "on_the_method": {"known_error": "In our tests on 19 halides to which it gave over 6 eV, HSE06 was 2 eV narrower than the measured gap on average."}}, "run_times": {"this_property": ["HSE06 single point with band energies (12 atoms, 3×3×3 k-mesh, bands at 8 k-points): 19 s on 16 vCPUs (Intel Xeon).", "r²SCAN+SOC single point with band energies (12 atoms, 45 k-points, with a search for the band edges over many further k-points): 13 s on 16 vCPUs (Intel Xeon).", "Together these used 8.5 vCPU-minutes.", "Of these, the runs added for a study of the band edges with spin–orbit coupling (methods run: r²SCAN+SOC) used 3.5 vCPU-minutes.", "A calculation may also rest on runs that weren't added for it."]}}